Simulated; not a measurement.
{"formula": "CrFe5", "space_group": "Cmmm", "property": "plasma frequency and Fermi velocity", "method": {"name": "r²SCAN", "program": "The DFT code and BoltzTraP2 26.3.1", "known_error": "In our tests on 28 metals, its plasma frequencies missed the measured ones by 13% in the median and were mostly too high, most of all in the magnets Fe and FeSn, at 1.7 and 2.6 times the measured."}, "notes": ["BoltzTraP2 interpolated the bands from 491 irreducible k-points. The sums over the Fermi surface are at 300 K, without spin–orbit coupling. The plasma frequency is Drude's, unscreened. All electrons are taken to have one mean free path λ, which isn't calculated. Correlations that make electrons heavier are left out.", "These are the figures of the magnetic order that is given, and can change much with that order.", "The remaining notes are on the crystal's structure and ground state.", "r²SCAN puts the magnetic metals Cr, Fe and Co too low in energy beside many of their compounds, so one that has been made can seem unstable, most of all where that element is among its competing phases.", "r²SCAN can give a metal moments that are too large, or that the real one lacks, and can choose the wrong order."], "caution": "The crystal's structure or ground state is in some doubt; see the notes after the results.", "structure": {"cell": {"a": 2.904, "b": 12.08, "c": 4.025}, "sites": [["Cr", "2a", 0, 0, 0], ["Fe", "2c", 0.5, 0, 0.5], ["Fe", "4i", 0, 0.3323, 0], ["Fe", "4j", 0, 0.1668, 0.5]], "relaxed_in": "r²SCAN", "starting_structure": "a calculated one from the Alexandria database"}, "values": {"plasma_frequency_eV": 3.99, "rms_fermi_velocity_1e5_m_per_s": 3.62, "resistivity_times_mean_free_path_1e-16_ohm_m2": 12.4, "lowest_plasma_frequency_eV": 3.44, "highest_plasma_frequency_eV": 4.45, "resistivity_times_mean_free_path_along_best_axis_1e-16_ohm_m2": 10.7, "resistivity_times_mean_free_path_along_worst_axis_1e-16_ohm_m2": 16.0, "spin_polarisation_of_current_percent": 21}, "ground_state": {"method": "r²SCAN", "program": "dft", "energy_above_hull_meV_per_atom": 68, "magnetic_order": "ferrimagnetic"}, "notes_on_the_results": {"notes": ["The plasma frequency is 4.45 eV along c, 4.01 along a and 3.44 along b, with a root mean square of 3.99.", "The resistivity times λ is 10.7 × 10⁻¹⁶ Ω m² along c, 11.6 along a and 16.0 along b, with a harmonic mean of 12.4.", "The mean plasma frequency is 3.10 eV for the majority spin and 2.51 eV for the minority spin, which add in squares. In these sums the two spins have 0.26 and 0.28 states per eV and atom, with root-mean-square velocities of 4.06 and 3.16 × 10⁵ m/s. With one relaxation time, the current's spin polarisation is 21%, in favour of the majority spin.", "The remaining notes are on the crystal's structure and ground state.", "The crystal's relaxation moved far from the starting structure.", "The crystal's relaxation began in space group Amm2 with 6 atoms in the primitive cell, and ended within 0.03 Å of the higher symmetry of space group Cmmm."]}, "run_times": {"this_property": ["r²SCAN single point with band energies, 3 runs (6 atoms, 1,296 k-points, spin-polarised): from 13 s (bands at 491 k-points) to 24 s (bands at 320 k-points) on 16 vCPUs (Intel Xeon), summing to 54 s.", "BoltzTraP2, band interpolation and Boltzmann transport, 2 runs (6 atoms): 9 s (12 bands, 212 irreducible k-points) and 9 s (13 bands, 491 irreducible k-points) on 4 vCPUs (AMD EPYC).", "Together these used 16 vCPU-minutes."]}}